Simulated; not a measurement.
{"title": "On InF₃(01-12), SiCl(CH₃)₃ hands one Cl to one In atom, and leaves with one of the surface's halogen atoms", "sort": "barrier of a ligand exchange", "process": "A model of a step in thermal atomic layer etching. Materials and reagents are varied systematically, so this pair needn't be a known or workable etch.", "equation": "F* + SiCl(CH₃)₃ → Cl* + SiF(CH₃)₃", "notation": "A star marks what is bound to the surface. Each gas is the one written molecule, though some would condense or form dimers, as those of Al and Ga do strongly.", "surface": "InF₃(01-12). The reacting atom is one of the top In atoms, chosen for its low coordination. It starts with 6 F as neighbours, of which no F is terminal. Only paths that hand the ligand to that atom were searched.", "series": [{"series": "On fluorides and fluorinated surfaces, SiCl(CH₃)₃ hands one Cl to a metal atom, and leaves with one of the surface's halogen atoms", "what_changes": "the surface", "here": "InF₃(01-12)"}, {"series": "On InF₃(01-12), a reagent hands one Cl to one In atom, and leaves with one of the surface's halogen atoms", "what_changes": "the reagent", "here": "SiCl(CH₃)₃"}, {"series": "On InF₃(01-12), a compound of Si hands one Cl to one In atom, and leaves with one of the surface's halogen atoms", "what_changes": "the ligands that stay", "here": "SiCl(CH₃)₃"}, {"series": "On InF₃(01-12), Si(CH₃)₃L hands one L to one In atom, and leaves with one of the surface's halogen atoms", "what_changes": "the ligand L", "here": "Cl"}], "method": {"slab": "The slab was cut from the crystal, at r²SCAN+rVV10's lattice, as a stoichiometric and nonpolar one whose ending the learned potential PET-MAD chose. Both its sides were relaxed in r²SCAN+rVV10 before its lowest atoms were held. As it relaxed, the face rebuilt itself, so that its top octahedra share edges in pairs, and none has a terminal F. For this record DFT relaxed all but the 24 held atoms of the slab's 96 (In₂₄F₇₂), in a periodic cell of 11.46 by 11.74 Å at 61° (1.17 nm²) that is 27.5 Å high.", "dft": "Plane-wave PAW DFT, with a cutoff of 570 eV (around which the plane waves fade out), the Γ point alone, Gaussian smearing of 0.02 eV and a dipole correction. Each gas is one molecule in a box, at the same cutoff. Structures were converged on r²SCAN+rVV10's own forces, to 0.03 eV/Å unless a doubt says otherwise, by our optimiser, in which a learned potential only chooses the next point. Each energy is then a single point with a search for lower electronic states, magnetic ones included. The values in HSE06-D3(BJ), rev-vdW-DF2, RPBE and ωB97M-V are such single points on r²SCAN+rVV10's structures, and not those methods' own minima or saddles. RPBE has no dispersion term, so can put a state that dispersion binds, as it does a large adsorbed molecule, far too high.", "search": "Paths were searched with the potential PET-MAD (PET-MAD-S 1.6, learned from r²SCAN without spin), with D3(BJ) added. From 16 choices of reacting atoms it relaxed 298 poses with the bonds half made, tried to climb from 44 of them to saddles, and drove the bonds from 20 other starts, and found 26 paths, repeats included. The choices were of these sorts: Si goes to a bridging F of the same In atom; Si goes to a bridging F that isn't bonded to that In atom. 3 of the lowest paths were then tried in DFT. The record gives one that runs downhill from the gas if there is one, and otherwise the lowest, preferring those without side reactions. Each saddle has a negative curvature in DFT, and was followed down on both sides. A lower path, or another reaction altogether, may exist. Any barrier between the gas and the path's start wasn't searched for in DFT. Where a path's products lie above its saddle, it was ranked mostly by their energy in the potential. The potential also searched for deeper bound states, from about 30 starts in which the ligand had already passed.", "zero_point_terms": "They are harmonic, from the vibrations of 17 atoms at and around the reacting bonds, with all the others held. None is given for a value whose free molecule isn't wholly among those atoms.", "warnings": "The optimiser's points go through the program's interface for dynamics, which can warn of a trajectory's energy whenever the search jumps to an unrelated structure. A real change of electronic state at a given structure shows against its single point, and is then listed as a doubt."}, "known_errors": ["This sort missed our check against the temperatures at which chlorosilanes begin to exchange Cl for F on fluoride powders, which tests only an order. Over 14 cases, the path's highest point over the free reagent in r²SCAN+rVV10 put 16 of 22 like pairs (73%) in the measured order, where the mark was 75% and chance gives 50%. No other reagent or sort of surface was tested. Si(CH₃)₄, which doesn't react, lay above SiCl₄ on 5 of the 5 fluorides that have both values, where the mark was 5 of 6. No single step's measured barrier was found.", "A search with twice the effort and another seed led DFT to a highest saddle or a product over 0.1 eV lower in 8 of 28 repeated cases (by up to 1.19 eV), and to another sort of outcome in 3. On bare oxides alone, it found a lower one in 4 of 7. A finer k-mesh changed 14 cases' energies by 0.003 eV on average (0.4% of their mean size), and by at most 0.01.", "Molecules and crystals passed our check of the changes between like cases, against measured or tabulated enthalpies, which include the vibrations that these energies lack. r²SCAN+rVV10's mean errors, with their shares of the enthalpies' mean size, were 0.17 eV (5%) for 19 sublimations of halides, 0.10 eV (9%) for 13 gaseous dimers and adducts, 0.31 eV (33%) for 9 gas reactions that each exchange two to four F for Cl (half of it from InF₃ alone) and 0.33 eV (35%) for 4 reactions that form gaseous acetylacetonates. In the first two groups its values mostly lie above the enthalpies. On r²SCAN+rVV10's structures the four shares were 4, 8, 50 and 52% in HSE06-D3(BJ); 11, 10, 39 and 46% in rev-vdW-DF2; 43, 42, 41 and 53% in RPBE; 4, 5, 35 and 24% in ωB97M-V.", "Energies are electronic ones, extrapolated to no smearing, with no zero-point, thermal or entropy terms and no spin–orbit coupling. They hold for this slab and coverage, and the slab's size wasn't varied for this case."], "reacting_bonds": {"site_and_mechanism": "Si goes to a bridging F of the same In atom", "bonds_to_form": ["Cl98–In22", "Si97–F91"], "bonds_to_break": ["Si97–Cl98"], "bonds_free_to_break_or_stay": ["F91–In22", "F91–In24"]}, "outcome": "One saddle was found on the path. This path's largest rise is from the path's end to the products apart. Off this path, a larger rise is the leaving molecule's desorption (with any later settling of the surface), after the exchange, from the most strongly bound state that a separate search found.", "values": [{"quantity": "barrier", "definition": "The energy of the saddle less that of the path's start.", "eV": {"r²SCAN+rVV10": 0.29, "HSE06-D3(BJ)": 0.26, "rev-vdW-DF2": 0.26, "RPBE": 0.42, "ωB97M-V": 0.28}, "agreement": "The slab's 4 methods with dispersion span 0.03 eV, or 10% of r²SCAN+rVV10's value.", "zero_point_term_to_add_eV": {"r²SCAN+rVV10": -0.01}}, {"quantity": "saddle's energy from the gas", "definition": "The energy of the saddle less that of the reactants apart. It's negative where the saddle lies below the gas's level.", "eV": {"r²SCAN+rVV10": -0.2, "HSE06-D3(BJ)": -0.18, "rev-vdW-DF2": -0.12, "RPBE": 0.75, "ωB97M-V": -0.18}, "agreement": "The slab's 4 methods with dispersion agree on the sign, and span 0.08 eV, or 40% of r²SCAN+rVV10's value. RPBE, without dispersion, has the opposite sign to r²SCAN+rVV10."}, {"quantity": "reverse barrier", "definition": "The energy of the saddle less that of the path's end.", "eV": {"r²SCAN+rVV10": 1.09, "HSE06-D3(BJ)": 1.13, "rev-vdW-DF2": 1.05, "RPBE": 1.11, "ωB97M-V": 1.12}, "agreement": "The slab's 4 methods with dispersion span 0.08 eV, or 7% of r²SCAN+rVV10's value.", "zero_point_term_to_add_eV": {"r²SCAN+rVV10": -0.02}}, {"quantity": "largest rise", "definition": "Each method's own largest rise from one state to a later one, between the reactants and the products, among the path's states that it calculated. In r²SCAN+rVV10 it's from the path's end to the products apart.", "eV": {"r²SCAN+rVV10": 0.58, "HSE06-D3(BJ)": 0.57, "rev-vdW-DF2": 0.45, "RPBE": 0.75, "ωB97M-V": 0.58}, "agreement": "The slab's 4 methods with dispersion span 0.13 eV, or 22% of r²SCAN+rVV10's value."}, {"quantity": "adsorption energy", "definition": "The energy of the path's start less that of the reactants apart. It's negative where the gas binds, before it reacts. Only places near the reacting sites were searched.", "eV": {"r²SCAN+rVV10": -0.48, "HSE06-D3(BJ)": -0.44, "rev-vdW-DF2": -0.37, "RPBE": 0.33, "ωB97M-V": -0.46}, "agreement": "The slab's 4 methods with dispersion agree on the sign, and span 0.11 eV, or 23% of r²SCAN+rVV10's value. RPBE, without dispersion, has the opposite sign to r²SCAN+rVV10."}, {"quantity": "reaction energy", "definition": "The energy of the products apart less that of the reactants apart. It's negative where the step releases energy. The surface after was relaxed from this path's end, and may not be in its lowest form.", "eV": {"r²SCAN+rVV10": -0.71, "HSE06-D3(BJ)": -0.74, "rev-vdW-DF2": -0.71, "RPBE": -0.56, "ωB97M-V": -0.71}, "agreement": "The slab's 4 methods with dispersion agree on the sign, and span 0.03 eV, or 4% of r²SCAN+rVV10's value. RPBE, without dispersion, has the same sign as r²SCAN+rVV10."}, {"quantity": "reaction energy before anything leaves", "definition": "The energy of the path's end less that of the reactants apart.", "eV": {"r²SCAN+rVV10": -1.29, "HSE06-D3(BJ)": -1.31, "rev-vdW-DF2": -1.16, "RPBE": -0.36, "ωB97M-V": -1.3}, "agreement": "The slab's 4 methods with dispersion agree on the sign, and span 0.15 eV, or 12% of r²SCAN+rVV10's value. RPBE, without dispersion, has the same sign as r²SCAN+rVV10."}, {"quantity": "desorption energy of what leaves", "definition": "The energy of the products apart less that of the path's end. It includes the surface's relaxation afterwards, and no barrier to it was searched for.", "eV": {"r²SCAN+rVV10": 0.58, "HSE06-D3(BJ)": 0.57, "rev-vdW-DF2": 0.45, "RPBE": -0.19, "ωB97M-V": 0.58}, "agreement": "The slab's 4 methods with dispersion agree on the sign, and span 0.13 eV, or 22% of r²SCAN+rVV10's value. RPBE, without dispersion, has the opposite sign to r²SCAN+rVV10."}, {"quantity": "energy of the deepest bound state that a separate search found", "definition": "From the reactants apart. The potential proposed it, and DFT relaxed it. The way into it wasn't calculated. In it the exchange is done, and the molecule that is to leave is still adsorbed. It has the bonds In22–Cl98 2.57, In23–F91 2.30, In24–Cl98 2.54, F91–Si97 1.66, Si97–C99 1.85, Si97–C103 1.85 and Si97–C107 1.85 Å.", "eV": {"r²SCAN+rVV10": -1.44, "HSE06-D3(BJ)": -1.39, "rev-vdW-DF2": -1.25, "RPBE": -0.33, "ωB97M-V": -1.41}, "agreement": "The slab's 4 methods with dispersion agree on the sign, and span 0.19 eV, or 13% of r²SCAN+rVV10's value. RPBE, without dispersion, has the same sign as r²SCAN+rVV10."}, {"quantity": "rise from that state", "definition": "The energy of the leaving gas and the surface after the step, less that state's. It is the leaving molecule's desorption (with any later settling of the surface), after the exchange, from the most strongly bound state that a separate search found. It matters only if the molecule reaches that state. The other values count from the path's own states.", "eV": {"r²SCAN+rVV10": 0.73, "HSE06-D3(BJ)": 0.65, "rev-vdW-DF2": 0.54, "RPBE": -0.23, "ωB97M-V": 0.7}, "agreement": "The slab's 4 methods with dispersion span 0.19 eV, or 26% of r²SCAN+rVV10's value. RPBE, without dispersion, has the opposite sign to r²SCAN+rVV10."}], "notes": ["No rate is given, since the barrier or the vibrations that were calculated don't support one."], "states": {"about": "All of these are r²SCAN+rVV10's, unless a key names another method. An atom's number is its place in the cell, and a bonded neighbour is any atom within about 1.3 times the sum of the covalent radii, which at a saddle can be a mere contact. Energies count from the surface before the step, with any arriving gas far away. An imaginary wavenumber is from DFT's curvature along a direction that the optimiser's model gave, so its size is a lower limit. A slab's gap and edges are those of the whole thin slab at its k-points, surface states and underside included, so they aren't the material's own. Where a molecule has no bound empty level, its LUMO is a state of its box. The dipole is the whole cell's, and is positive where its positive end is on top.", "in_order": [{"state": "the surface before the step", "is": "a minimum", "lengths_Å": {"F91–In22": 2.13, "F91–In24": 2.12}, "bonded_neighbours_Å": {"In22": "F41 2.08, F42 2.08, F74 2.09, F86 2.09, F88 2.10, F91 2.13", "In24": "F70 2.06, F61 2.08, F86 2.10, F84 2.10, F77 2.10, F91 2.12", "F91": "In24 2.12, In22 2.13"}, "bader_charges_e": {"In22": 2.23, "In24": 2.23, "F91": -0.73}, "gap_eV": {"r²SCAN+rVV10": 4.74, "HSE06-D3(BJ)": 6.19}, "band_edges_from_the_vacuum_eV": {"r²SCAN+rVV10": {"highest_filled": -9.61, "lowest_empty": -4.86}, "HSE06-D3(BJ)": {"highest_filled": -10.72, "lowest_empty": -4.54}}, "dipole_e_Å": -0.01}, {"state": "the arriving gas", "is": "a molecule of SiC₃H₉Cl", "lengths_Å": {"Si97–Cl98": 2.08}, "bonded_neighbours_Å": {"Si97": "C103 1.86, C99 1.86, C107 1.86, Cl98 2.08", "Cl98": "Si97 2.08"}, "bader_charges_e": {"Si97": 2.96, "Cl98": -0.81}, "homo_lumo_gap_eV": {"r²SCAN+rVV10": 7.08, "HSE06-D3(BJ)": 7.34}}, {"state": "the path's start", "is": "a minimum", "energy_eV": -0.48, "lengths_Å": {"Cl98–In22": 2.85, "Si97–F91": 2.99, "Si97–Cl98": 2.13, "F91–In22": 2.21, "F91–In24": 2.08}, "bonded_neighbours_Å": {"In22": "F74 2.09, F88 2.09, F41 2.10, F86 2.11, F42 2.13, F91 2.21, Cl98 2.85", "In24": "F70 2.05, F61 2.06, F91 2.08, F86 2.09, F84 2.11, F77 2.13", "F91": "In24 2.08, In22 2.21", "Si97": "C99 1.85, C103 1.86, C107 1.86, Cl98 2.13", "Cl98": "Si97 2.13, In22 2.85"}, "bader_charges_e": {"In22": 2.22, "In24": 2.23, "F91": -0.75, "Si97": 2.94, "Cl98": -0.75, "sum over the atoms from the gas": 0.09}, "gap_eV": {"r²SCAN+rVV10": 3.45, "HSE06-D3(BJ)": 4.39}, "dipole_e_Å": 0.54}, {"state": "the saddle", "is": "a saddle", "energy_eV": -0.2, "lengths_Å": {"Cl98–In22": 2.49, "Si97–F91": 2.01, "Si97–Cl98": 2.36, "F91–In22": 3.35, "F91–In24": 2.05}, "angles_deg": {"Si97–Cl98–In22": 123, "F91–In22–Cl98": 53, "Cl98–Si97–F91": 77, "In22–F91–Si97": 102, "In24–F91–Si97": 146}, "imaginary_wavenumber_per_cm": 64, "bonded_neighbours_Å": {"In22": "F86 2.06, F41 2.07, F42 2.08, F88 2.11, F74 2.11, Cl98 2.49", "In24": "F70 2.04, F91 2.05, F61 2.06, F86 2.07, F84 2.11, F77 2.14", "F91": "Si97 2.01, In24 2.05", "Si97": "C99 1.86, C107 1.87, C103 1.89, F91 2.01, Cl98 2.36", "Cl98": "Si97 2.36, In22 2.49"}, "bader_charges_e": {"In22": 2.16, "In24": 2.24, "F91": -0.82, "Si97": 2.94, "Cl98": -0.65}, "gap_eV": {"r²SCAN+rVV10": 2.53, "HSE06-D3(BJ)": 3.46}, "dipole_e_Å": 0.21}, {"state": "the path's end", "is": "a minimum", "energy_eV": -1.29, "lengths_Å": {"Cl98–In22": 2.36, "Si97–F91": 1.67, "Si97–Cl98": 4.08, "F91–In22": 4.12, "F91–In24": 2.19}, "bonded_neighbours_Å": {"In22": "F41 2.08, F42 2.10, F86 2.11, F88 2.14, F74 2.15, Cl98 2.36", "In24": "F86 2.02, F70 2.03, F61 2.05, F77 2.10, F84 2.10, F91 2.19", "F91": "Si97 1.67, In24 2.19", "Si97": "F91 1.67, C103 1.85, C107 1.85, C99 1.85", "Cl98": "In22 2.36"}, "bader_charges_e": {"In22": 2.12, "In24": 2.25, "F91": -0.87, "Si97": 3.04, "Cl98": -0.62}, "gap_eV": {"r²SCAN+rVV10": 2.79, "HSE06-D3(BJ)": 3.75}, "dipole_e_Å": 0.37}, {"state": "the surface after the step", "is": "a minimum", "lengths_Å": {"Cl98–In22": 2.55}, "bonded_neighbours_Å": {"In22": "F41 2.07, F42 2.08, F86 2.08, F74 2.10, F88 2.10, Cl98 2.55", "In24": "F70 2.05, F61 2.08, F86 2.09, F84 2.10, F77 2.11, Cl98 2.53", "Cl98": "In24 2.53, In22 2.55"}, "bader_charges_e": {"In22": 2.16, "In24": 2.16, "Cl98": -0.57}, "gap_eV": {"r²SCAN+rVV10": 3.77, "HSE06-D3(BJ)": 4.81}, "band_edges_from_the_vacuum_eV": {"r²SCAN+rVV10": {"highest_filled": -8.6, "lowest_empty": -4.83}, "HSE06-D3(BJ)": {"highest_filled": -9.32, "lowest_empty": -4.5}}, "dipole_e_Å": 0.0, "other_bonds_since_the_reactants": "In24–Cl98 formed"}, {"state": "the leaving gas", "is": "a molecule of SiC₃H₉F", "lengths_Å": {"Si97–F91": 1.61}, "bonded_neighbours_Å": {"F91": "Si97 1.61", "Si97": "F91 1.61, C103 1.86, C99 1.86, C107 1.86"}, "bader_charges_e": {"F91": -0.88, "Si97": 3.06}, "homo_lumo_gap_eV": {"r²SCAN+rVV10": 7.31, "HSE06-D3(BJ)": 7.63}}]}, "structures": {"about": "Positions in Å of the reacting groups and the atoms that hold them, with the vacuum along +z. The minima and saddles are r²SCAN+rVV10's. The slab is periodic in its plane, so two bonded atoms may be printed a cell apart.", "the path's start": "In22 2.00 -0.15 15.06; In24 4.40 -2.56 14.81; F41 0.36 1.08 15.51; F42 1.43 0.56 13.14; F61 4.46 -3.44 12.95; F70 5.63 -4.06 15.48; F74 3.30 1.37 15.65; F77 2.72 -3.71 15.46; F84 6.24 -1.54 14.78; F86 3.29 -1.16 13.74; F88 0.45 -1.56 14.87; F91 3.52 -1.28 16.19; Si97 2.87 -0.88 19.07; Cl98 1.23 -0.41 17.79; C99 4.20 0.38 18.76; H100 4.62 0.26 17.76; H101 3.81 1.39 18.86; H102 5.00 0.25 19.49; C103 2.12 -0.66 20.76; H104 2.87 -0.86 21.53; H105 1.74 0.35 20.91; H106 1.29 -1.36 20.92; C107 3.39 -2.64 18.79; H108 4.38 -2.69 18.34; H109 3.42 -3.20 19.73; H110 2.70 -3.15 18.11", "the saddle": "In22 1.85 -0.08 15.03; In24 4.53 -2.63 14.89; F41 0.20 1.03 15.58; F42 1.47 0.63 13.11; F61 4.44 -3.39 12.98; F70 5.69 -4.20 15.49; F74 3.30 1.34 15.62; F77 2.75 -3.66 15.47; F84 6.38 -1.65 14.59; F86 3.38 -1.10 14.10; F88 0.38 -1.53 14.59; F91 4.40 -1.55 16.63; Si97 3.78 -1.53 18.54; Cl98 1.82 -1.00 17.35; C99 4.97 -0.11 18.71; H100 5.94 -0.33 18.27; H101 4.56 0.76 18.18; H102 5.10 0.17 19.76; C103 2.69 -1.42 20.08; H104 3.34 -1.63 20.94; H105 2.26 -0.43 20.22; H106 1.88 -2.15 20.08; C107 4.34 -3.31 18.56; H108 5.33 -3.44 18.12; H109 4.33 -3.71 19.57; H110 3.65 -3.92 17.97", "the path's end": "In22 1.81 -0.09 15.13; In24 4.54 -2.70 14.89; F41 0.07 0.98 15.54; F42 1.54 0.58 13.16; F61 4.42 -3.38 12.96; F70 5.67 -4.30 15.40; F74 3.22 1.47 15.57; F77 2.76 -3.66 15.48; F84 6.37 -1.68 14.70; F86 3.52 -1.03 14.34; F88 0.38 -1.56 14.50; F91 4.87 -2.14 16.98; Si97 5.63 -2.23 18.47; Cl98 1.92 -1.00 17.30; C99 6.58 -0.65 18.60; H100 7.46 -0.65 17.96; H101 5.95 0.21 18.34; H102 6.93 -0.51 19.63; C103 4.26 -2.39 19.68; H104 4.66 -2.54 20.69; H105 3.63 -1.50 19.69; H106 3.62 -3.24 19.45; C107 6.72 -3.72 18.36; H108 7.49 -3.58 17.59; H109 7.23 -3.88 19.31; H110 6.16 -4.63 18.13", "the deeper bound state": "In22 1.96 -0.08 14.97; In23 -1.38 -2.49 15.03; In24 4.41 -2.56 14.90; F41 0.35 1.03 15.68; F42 1.38 0.63 13.10; F61 4.43 -3.38 13.00; F70 5.64 -4.08 15.52; F74 3.21 1.49 15.56; F77 2.74 -3.76 15.42; F84 6.22 -1.55 14.71; F86 3.41 -1.06 13.85; F88 0.50 -1.56 14.84; F91 -0.64 -2.45 17.21; Si97 -0.54 -3.48 18.50; Cl98 3.33 -1.25 16.79; C99 -1.88 -4.74 18.27; H100 -2.87 -4.27 18.23; H101 -1.71 -5.29 17.35; H102 -1.87 -5.45 19.10; C103 1.16 -4.21 18.47; H104 1.51 -4.41 19.49; H105 1.16 -5.16 17.93; H106 1.87 -3.53 18.00; C107 -0.83 -2.36 19.95; H108 -1.79 -1.85 19.86; H109 -0.84 -2.93 20.89; H110 -0.04 -1.60 20.03"}, "run_times": ["search for a molecule's low forms with the learned potential OrbMol-v2, 2 runs (14 atoms): 22 to 32 s each on 8 vCPUs (AMD EPYC).", "search for the step's paths with the learned potential PET-MAD and D3(BJ) (110 atoms): 4,650 s on 16 vCPUs (AMD EPYC).", "r²SCAN+rVV10 relaxation, with the learned potential PET-MAD choosing the steps, 12 runs (96 to 110 atoms): 25 to 167 s each on 16 vCPUs (AMD EPYC, Intel Xeon).", "r²SCAN+rVV10 single point, with a search for lower electronic states, 15 runs (96 to 110 atoms): 42 to 220 s each on 16 vCPUs (AMD EPYC, Intel Xeon).", "r²SCAN+rVV10 relaxation of a molecule in the DFT code, with the learned potential PET-MAD choosing the steps, 3 runs (14 atoms): 24 to 57 s each on 8 vCPUs (AMD EPYC, Intel Xeon).", "r²SCAN+rVV10 single point of a molecule in the DFT code, with a search for lower electronic states, 5 runs (14 atoms): 28 to 63 s each on 8 vCPUs (AMD EPYC, AMD EPYC 9755, Intel Xeon).", "r²SCAN+rVV10 search for saddles and their ends in the DFT code, with the learned potential PET-MAD choosing the steps (110 atoms): 2,279 s on 16 vCPUs (AMD EPYC).", "rev-vdW-DF2 single point of a molecule in the DFT code, with a search for lower electronic states, 4 runs (14 atoms): 30 to 47 s each on 8 vCPUs (AMD EPYC, AMD EPYC 9755, Intel Xeon).", "RPBE single point of a molecule in the DFT code, with a search for lower electronic states, 4 runs (14 atoms): 9 to 30 s each on 8 vCPUs (AMD EPYC, AMD EPYC 9755).", "HSE06-D3(BJ) single point of a molecule in the DFT code, with a search for lower electronic states, 4 runs (14 atoms): 38 to 60 s each on 8 vCPUs (AMD EPYC, AMD EPYC 9755).", "ωB97M-V single point of a molecule in the DFT code, with a search for lower electronic states, 2 runs (14 atoms): 147 to 158 s each on 8 vCPUs (AMD EPYC, AMD EPYC 9755).", "rev-vdW-DF2 single point, with a search for lower electronic states, 4 runs (96 to 110 atoms): 25 to 56 s each on 16 vCPUs (AMD EPYC).", "RPBE single point, with a search for lower electronic states, 4 runs (96 to 110 atoms): 19 to 30 s each on 16 vCPUs (AMD EPYC).", "HSE06-D3(BJ) single point, with a search for lower electronic states, 3 runs (96 atoms): 14 to 15 s each on one H200.", "ωB97M-V single point, with a search for lower electronic states, 2 runs (96 atoms): 20 to 21 s each on one H200.", "rev-vdW-DF2 single points on 4 structures in the DFT code, with a search for lower electronic states (110 atoms): 508 s on 16 vCPUs (Intel Xeon).", "RPBE single points on 4 structures in the DFT code, with a search for lower electronic states (110 atoms): 188 s on 16 vCPUs (AMD EPYC).", "HSE06-D3(BJ) single points on 4 structures in the DFT code, with a search for lower electronic states (110 atoms): 64 s on one H100.", "ωB97M-V single points on 4 structures in the DFT code, with a search for lower electronic states (110 atoms): 102 s on one H100.", "r²SCAN+rVV10 force constants by finite differences in the DFT code, 5 runs (96 to 110 atoms): 379 to 1,644 s each on 16 vCPUs (AMD EPYC, Intel Xeon).", "r²SCAN+rVV10 force constants by finite differences in the DFT code, 2 runs (14 atoms): 211 to 287 s each on 8 vCPUs (AMD EPYC, AMD EPYC 9755).", "search for bound states with the learned potential PET-MAD and D3(BJ) (110 atoms): 276 s on 16 vCPUs (AMD EPYC).", "HSE06-D3(BJ) single point, with a search for lower electronic states (110 atoms): 27 s on one H100.", "ωB97M-V single point, with a search for lower electronic states, 2 runs (96 to 110 atoms): 24 to 40 s each on one H100.", "search for low forms with the learned potential PET-MAD and D3(BJ) (96 atoms): 831 s on 16 vCPUs (AMD EPYC).", "r²SCAN+rVV10 relaxation of a molecule in the DFT code, with the learned potential OrbMol-v2 choosing the steps, 2 runs (14 atoms): 19 to 33 s each on 16 vCPUs (AMD EPYC).", "a run of the DFT code that needed more memory, 2 runs (14 atoms): 55 to 87 s each on 8 vCPUs (AMD EPYC).", "ωB97M-V single point of a molecule in the DFT code, with a search for lower electronic states, 2 runs (14 atoms): 18 to 19 s each on one H200."]}